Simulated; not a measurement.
{"material": "Ge/Al₀.₆₈₇₅Ga₀.₃₁₂₅P₀.₈₇₅Sb₀.₁₂₅ on Ge(110)", "family": "junctions between semiconductors of different families", "design": {"substrate": "Ge", "face": "110", "first": "Ge", "second": "Al0.6875Ga0.3125P0.875Sb0.125"}, "junction": "Ge/Al₀.₆₈₇₅Ga₀.₃₁₂₅P₀.₈₇₅Sb₀.₁₂₅ on Ge(110)", "substrate": "Ge", "face": "110", "method": "VASP. Each layer is strained to the substrate's lattice and relaxed in r²SCAN+rVV10. Its band edges are HSE06's, plus the shift that spin–orbit coupling gives the valence edge in r²SCAN. A superlattice of the two, relaxed in r²SCAN, lines them up. An alloy's conduction edge is the centre of its lowest unfolded valley. Its valence edge comes from the centre of its cell's three top levels, split again by the standard three-band formula, with its parents' calculated splitting under this strain and the cell's own strength of spin–orbit coupling.", "check_against_measurements": {"summary": "Against 14 measured junctions between families, the barrier for holes missed by 0.38 eV on average and by up to 0.75. Ten have germanium or its tin alloy as one side, six of them from one laboratory, and all ten steps came out too large in size. Only two join a III–V to a II–VI, and both came out about 0.2 eV too small. The other two, with silicon and copper chloride, came out 0.6 eV too small, and silicon-rich layers were left out of these rules after that was seen. Ten were measured on (001), where the offset depends on the interface's make-up, and all were calculated on (110). Barriers for electrons missed by 0.34 on average, their changes were no better than predicting none, and the gaps weren't scored.", "properties": {"barrier for holes": {"bar": "missed, with values 0.38 eV off on average against a bar of 0.34, though its error in a change is 0.17 where predicting no change has 0.49", "least_change_taken_as_resolved": "0.65 eV"}}, "failed": {"barrier for electrons": "an error in a change of 0.34 eV, against a bar of 0.17 and 0.33 for predicting no change"}}, "limits": "The atoms are at rest and the interfaces abrupt. Each layer is taken as coherent and uniform, whether or not it could be grown so. This method's gaps are mostly too small, by up to about 0.3 eV in cubic III–V compounds, 0.5 in cubic II–VI ones and 0.9 in ZnO, so it can close a narrow gap that is really open. Real interfaces between families mix and dope each other, which is left out. Against the centre of the top levels in cells of 256 atoms, in r²SCAN without spin–orbit coupling, an alloy's valence edge was mostly within 0.04 eV, but up to 0.12 too low in alloys of very unlike anions, whose highest, partly localised level lay up to 0.18 above it. The small cell also mixes the valleys, so the conduction edge can lie 0.3 eV above the cell's lowest level, and is then uncertain by about 0.1.", "definition": "A barrier is the step in energy that a carrier meets in passing from the first layer into the second, as the mean of the superlattice's two interfaces. For electrons it is the second layer's conduction edge less the first's, and for holes the first layer's valence edge less the second's.", "barriers_eV": {"HSE06": {"electrons": -0.06, "holes": 0.995}, "HSE06 with spin–orbit coupling": {"electrons": -0.06, "holes": 1.045}}, "alignment_as_calculated": "of type II, with electrons in the second layer and holes in the first, whose edges lie 0.66 eV apart, though its smaller barrier is near enough to zero for the method's error to change the type", "first_layer": {"material": "Ge", "cell": "four atoms", "unstrained_a_by_Vegards_law_A": 5.65, "mean_strain_in_plane_percent": 0.0, "strain_along_growth_axis_percent": -0.0, "mean_tensile_stress_in_plane_GPa": -0.1, "mean_bond_lengths_A": {"Ge–Ge": 2.447}, "band_gap_eV": {"HSE06": 0.812, "HSE06 with spin–orbit coupling": 0.716}, "HSE06_valleys_above_conduction_edge_eV": {"L": [-0.0, -0.0, 0.0, 0.0], "Γ": [0.09], "Δ": [0.24, 0.24, 0.24], "X": [0.44, 0.44, 0.44]}, "r2SCAN_splitting_of_top_two_valence_bands_eV": 0.0, "structure_before_relaxing": {"cell_A": [[3.995, 0.0, 0.0], [0.0, 5.65, 0.0], [0.0, 0.0, 3.995]], "symbols": ["Ge", "Ge", "Ge", "Ge"], "positions_A": [[0.0, 0.0, 0.999], [0.0, 1.412, 2.996], [1.998, 2.825, 2.996], [1.998, 4.238, 0.999]]}, "structure_after_relaxing": {"cell_A": [[3.995, 0.0, 0.0], [0.0, 5.65, 0.0], [0.0, 0.0, 3.995]], "symbols": ["Ge", "Ge", "Ge", "Ge"], "positions_A": [[0.0, 0.0, 0.999], [0.0, 1.412, 2.996], [1.998, 2.825, 2.996], [1.998, 4.238, 0.999]]}}, "second_layer": {"material": "Al0.6875Ga0.3125P0.875Sb0.125", "cell": "one special quasirandom structure of 32 atoms", "unstrained_a_by_Vegards_law_A": 5.541, "mean_strain_in_plane_percent": 1.97, "strain_along_growth_axis_percent": -1.07, "mean_tensile_stress_in_plane_GPa": 3.5, "mean_bond_lengths_A": {"Al–P": 2.4, "Al–Sb": 2.599, "Ga–P": 2.403, "Ga–Sb": 2.572}, "band_gap_eV": {"HSE06": 1.747, "HSE06 with spin–orbit coupling": 1.701}, "HSE06_valleys_above_conduction_edge_eV": {"X": [0.04, 0.0, 0.04], "Δ": [0.12, 0.12, 0.14], "L": [0.46, 0.56, 0.83, 0.87], "Γ": [0.88]}, "splitting_of_top_two_valence_bands_from_its_parents_under_this_strain_eV": 0.178, "small_cells_own_highest_level_above_the_valence_edge_eV": 0.104, "structure_before_relaxing": {"cell_A": [[7.99, 0.0, 0.0], [0.0, 11.3, 0.0], [0.0, 0.0, 7.745]], "symbols": ["Al", "P", "Al", "P", "Al", "P", "Al", "P", "Al", "P", "Ga", "Sb", "Al", "P", "Ga", "P", "Al", "P", "Al", "P", "Ga", "Sb", "Al", "P", "Ga", "P", "Ga", "P", "Al", "P", "Al", "P"], "positions_A": [[0.0, 0.0, 0.968], [0.0, 1.412, 2.904], [1.998, 2.825, 2.904], [1.998, 4.238, 0.968], [0.0, 0.0, 4.841], [0.0, 1.412, 6.777], [1.998, 2.825, 6.777], [1.998, 4.238, 4.841], [0.0, 5.65, 0.968], [0.0, 7.062, 2.904], [1.998, 8.475, 2.904], [1.998, 9.888, 0.968], [0.0, 5.65, 4.841], [0.0, 7.062, 6.777], [1.998, 8.475, 6.777], [1.998, 9.888, 4.841], [3.995, 0.0, 0.968], [3.995, 1.412, 2.904], [5.993, 2.825, 2.904], [5.993, 4.238, 0.968], [3.995, 0.0, 4.841], [3.995, 1.412, 6.777], [5.993, 2.825, 6.777], [5.993, 4.238, 4.841], [3.995, 5.65, 0.968], [3.995, 7.062, 2.904], [5.993, 8.475, 2.904], [5.993, 9.888, 0.968], [3.995, 5.65, 4.841], [3.995, 7.062, 6.777], [5.993, 8.475, 6.777], [5.993, 9.888, 4.841]]}, "structure_after_relaxing": {"cell_A": [[7.99, 0.0, 0.0], [0.0, 11.3, 0.0], [0.0, 0.0, 7.752]], "symbols": ["Al", "P", "Al", "P", "Al", "P", "Al", "P", "Al", "P", "Ga", "Sb", "Al", "P", "Ga", "P", "Al", "P", "Al", "P", "Ga", "Sb", "Al", "P", "Ga", "P", "Ga", "P", "Al", "P", "Al", "P"], "positions_A": [[-0.137, 0.113, 0.971], [-0.023, 1.463, 2.93], [1.992, 2.822, 2.907], [1.973, 4.287, 0.995], [-0.008, -0.019, 4.829], [-0.029, 1.46, 6.749], [1.855, 2.937, 6.782], [1.974, 4.286, 4.817], [-0.002, 5.671, 0.987], [-0.02, 7.034, 2.926], [1.981, 8.317, 3.01], [1.981, 9.879, 0.981], [-0.016, 5.646, 4.825], [-0.021, 7.038, 6.761], [2.002, 8.35, 6.663], [1.973, 9.839, 4.813], [4.158, -0.021, 1.129], [4.017, 1.458, 2.95], [5.996, 2.849, 2.932], [6.013, 4.286, 0.994], [3.99, -0.135, 4.738], [4.006, 1.456, 6.771], [6.12, 2.967, 6.758], [6.014, 4.298, 4.816], [3.994, 5.649, 0.968], [4.017, 7.032, 2.928], [6.018, 8.428, 2.916], [6.034, 9.85, 0.989], [4.011, 5.614, 4.844], [4.018, 7.035, 6.756], [5.993, 8.454, 6.773], [6.01, 9.857, 4.824]]}}, "superlattice_before_relaxing": {"cell_A": [[7.99, 0.0, 0.0], [0.0, 11.3, 0.0], [0.0, 0.0, 31.485]], "symbols": ["Ge", "Ge", "Ge", "Ge", "Ge", "Ge", "Ge", "Ge", "Ge", "Ge", "Ge", "Ge", "Ge", "Ge", "Ge", "Ge", "Ge", "Ge", "Ge", "Ge", "Ge", "Ge", "Ge", "Ge", "Ge", "Ge", "Ge", "Ge", "Ge", "Ge", "Ge", "Ge", "Ge", "Ge", "Ge", "Ge", "Ge", "Ge", "Ge", "Ge", "Ge", "Ge", "Ge", "Ge", "Ge", "Ge", "Ge", "Ge", "Ge", "Ge", "Ge", "Ge", "Ge", "Ge", "Ge", "Ge", "Ge", "Ge", "Ge", "Ge", "Ge", "Ge", "Ge", "Ge", "Al", "P", "Al", "P", "Al", "P", "Al", "P", "Al", "P", "Ga", "Sb", "Al", "P", "Ga", "P", "Al", "P", "Al", "P", "Ga", "Sb", "Al", "P", "Ga", "P", "Ga", "P", "Al", "P", "Al", "P", "Al", "P", "Al", "P", "Al", "P", "Al", "P", "Al", "P", "Ga", "Sb", "Al", "P", "Ga", "P", "Al", "P", "Al", "P", "Ga", "Sb", "Al", "P", "Ga", "P", "Ga", "P", "Al", "P", "Al", "P"], "positions_A": [[7.99, 0.0, 0.999], [7.99, 1.412, 2.996], [1.998, 2.825, 2.996], [1.998, 4.238, 0.999], [7.99, 0.0, 4.994], [7.99, 1.412, 6.992], [1.998, 2.825, 6.992], [1.998, 4.238, 4.994], [7.99, 0.0, 8.989], [7.99, 1.412, 10.987], [1.998, 2.825, 10.987], [1.998, 4.238, 8.989], [7.99, 0.0, 12.984], [7.99, 1.412, 14.982], [1.998, 2.825, 14.982], [1.998, 4.238, 12.984], [7.99, 5.65, 0.999], [7.99, 7.062, 2.996], [1.998, 8.475, 2.996], [1.998, 9.888, 0.999], [7.99, 5.65, 4.994], [7.99, 7.062, 6.992], [1.998, 8.475, 6.992], [1.998, 9.888, 4.994], [7.99, 5.65, 8.989], [7.99, 7.062, 10.987], [1.998, 8.475, 10.987], [1.998, 9.888, 8.989], [7.99, 5.65, 12.984], [7.99, 7.062, 14.982], [1.998, 8.475, 14.982], [1.998, 9.888, 12.984], [3.995, 0.0, 0.999], [3.995, 1.412, 2.996], [5.993, 2.825, 2.996], [5.993, 4.238, 0.999], [3.995, 0.0, 4.994], [3.995, 1.412, 6.992], [5.993, 2.825, 6.992], [5.993, 4.238, 4.994], [3.995, 0.0, 8.989], [3.995, 1.412, 10.987], [5.993, 2.825, 10.987], [5.993, 4.238, 8.989], [3.995, 0.0, 12.984], [3.995, 1.412, 14.982], [5.993, 2.825, 14.982], [5.993, 4.238, 12.984], [3.995, 5.65, 0.999], [3.995, 7.062, 2.996], [5.993, 8.475, 2.996], [5.993, 9.888, 0.999], [3.995, 5.65, 4.994], [3.995, 7.062, 6.992], [5.993, 8.475, 6.992], [5.993, 9.888, 4.994], [3.995, 5.65, 8.989], [3.995, 7.062, 10.987], [5.993, 8.475, 10.987], [5.993, 9.888, 8.989], [3.995, 5.65, 12.984], [3.995, 7.062, 14.982], [5.993, 8.475, 14.982], [5.993, 9.888, 12.984], [7.853, 0.113, 16.951], [7.967, 1.463, 18.911], [1.992, 2.822, 18.888], [1.973, 4.287, 16.975], [7.982, 11.281, 20.81], [7.961, 1.46, 22.73], [1.855, 2.937, 22.762], [1.974, 4.286, 20.798], [7.989, 5.671, 16.968], [7.97, 7.034, 18.907], [1.981, 8.317, 18.991], [1.981, 9.879, 16.962], [7.974, 5.646, 20.805], [7.97, 7.038, 22.741], [2.002, 8.35, 22.644], [1.973, 9.839, 20.794], [4.158, 11.279, 17.109], [4.017, 1.458, 18.931], [5.996, 2.849, 18.913], [6.013, 4.286, 16.974], [3.99, 11.165, 20.719], [4.006, 1.456, 22.752], [6.12, 2.967, 22.739], [6.014, 4.298, 20.796], [3.994, 5.649, 16.948], [4.017, 7.032, 18.909], [6.018, 8.428, 18.897], [6.034, 9.85, 16.969], [4.011, 5.614, 20.824], [4.018, 7.035, 22.737], [5.993, 8.454, 22.753], [6.01, 9.857, 20.805], [7.853, 0.113, 24.703], [7.967, 1.463, 26.663], [1.992, 2.822, 26.64], [1.973, 4.287, 24.727], [7.982, 11.281, 28.562], [7.961, 1.46, 30.482], [1.855, 2.937, 30.514], [1.974, 4.286, 28.55], [7.989, 5.671, 24.72], [7.97, 7.034, 26.659], [1.981, 8.317, 26.743], [1.981, 9.879, 24.714], [7.974, 5.646, 28.557], [7.97, 7.038, 30.493], [2.002, 8.35, 30.396], [1.973, 9.839, 28.546], [4.158, 11.279, 24.861], [4.017, 1.458, 26.683], [5.996, 2.849, 26.665], [6.013, 4.286, 24.726], [3.99, 11.165, 28.471], [4.006, 1.456, 30.504], [6.12, 2.967, 30.491], [6.014, 4.298, 28.549], [3.994, 5.649, 24.7], [4.017, 7.032, 26.661], [6.018, 8.428, 26.649], [6.034, 9.85, 24.721], [4.011, 5.614, 28.576], [4.018, 7.035, 30.489], [5.993, 8.454, 30.506], [6.01, 9.857, 28.557]]}, "superlattice_after_relaxing": {"cell_A": [[7.99, 0.0, 0.0], [0.0, 11.3, 0.0], [0.0, 0.0, 31.485]], "symbols": ["Ge", "Ge", "Ge", "Ge", "Ge", "Ge", "Ge", "Ge", "Ge", "Ge", "Ge", "Ge", "Ge", "Ge", "Ge", "Ge", "Ge", "Ge", "Ge", "Ge", "Ge", "Ge", "Ge", "Ge", "Ge", "Ge", "Ge", "Ge", "Ge", "Ge", "Ge", "Ge", "Ge", "Ge", "Ge", "Ge", "Ge", "Ge", "Ge", "Ge", "Ge", "Ge", "Ge", "Ge", "Ge", "Ge", "Ge", "Ge", "Ge", "Ge", "Ge", "Ge", "Ge", "Ge", "Ge", "Ge", "Ge", "Ge", "Ge", "Ge", "Ge", "Ge", "Ge", "Ge", "Al", "P", "Al", "P", "Al", "P", "Al", "P", "Al", "P", "Ga", "Sb", "Al", "P", "Ga", "P", "Al", "P", "Al", "P", "Ga", "Sb", "Al", "P", "Ga", "P", "Ga", "P", "Al", "P", "Al", "P", "Al", "P", "Al", "P", "Al", "P", "Al", "P", "Al", "P", "Ga", "Sb", "Al", "P", "Ga", "P", "Al", "P", "Al", "P", "Ga", "Sb", "Al", "P", "Ga", "P", "Ga", "P", "Al", "P", "Al", "P"], "positions_A": [[7.986, 0.046, 0.978], [7.991, 1.522, 2.952], [1.997, 2.944, 2.968], [1.964, 4.31, 0.929], [7.989, 0.101, 4.964], [7.988, 1.51, 6.975], [1.998, 2.923, 7.007], [2.001, 4.32, 4.994], [7.991, 0.094, 8.976], [7.994, 1.493, 10.987], [1.996, 2.918, 11.022], [1.995, 4.333, 9.013], [7.99, 0.114, 13.013], [7.956, 1.487, 15.048], [1.998, 2.879, 15.019], [1.995, 4.34, 13.029], [7.989, 5.764, 1.017], [7.986, 7.169, 3.015], [1.985, 8.567, 3.024], [1.978, 9.883, 0.985], [7.988, 5.723, 4.983], [7.988, 7.149, 6.977], [1.995, 8.565, 6.982], [2.002, 9.991, 5.001], [7.988, 5.748, 8.985], [7.995, 7.166, 10.977], [1.996, 8.586, 10.963], [1.996, 9.982, 8.968], [7.98, 5.755, 12.966], [7.971, 7.041, 15.032], [1.992, 8.406, 14.828], [1.998, 9.984, 12.965], [4.0, -0.067, 1.16], [3.994, 1.514, 3.018], [5.992, 2.942, 2.971], [6.025, 4.308, 0.936], [3.994, 0.114, 5.02], [3.995, 1.513, 7.014], [5.991, 2.923, 6.999], [5.987, 4.319, 4.992], [3.993, 0.09, 8.994], [3.989, 1.495, 10.99], [5.992, 2.899, 10.995], [5.993, 4.33, 9.002], [3.994, 0.115, 13.002], [4.029, 1.49, 15.022], [5.992, 2.941, 14.96], [5.996, 4.349, 12.964], [3.995, 5.704, 0.96], [3.997, 7.163, 2.952], [6.003, 8.578, 3.011], [6.012, 9.872, 0.945], [3.996, 5.741, 4.958], [3.996, 7.152, 6.967], [5.993, 8.57, 7.001], [5.986, 9.991, 5.006], [3.995, 5.747, 8.979], [3.989, 7.166, 10.977], [5.993, 8.574, 11.019], [5.993, 9.979, 9.009], [4.006, 5.747, 12.968], [4.016, 7.054, 15.025], [6.0, 8.52, 15.006], [5.991, 9.994, 13.029], [7.834, 0.028, 17.029], [7.969, 1.375, 18.978], [2.0, 2.713, 18.915], [2.005, 4.176, 17.016], [7.983, 11.189, 20.844], [7.961, 1.375, 22.749], [1.853, 2.851, 22.752], [1.972, 4.208, 20.799], [7.989, 5.532, 17.003], [7.97, 6.948, 18.913], [1.991, 8.23, 18.972], [2.002, 9.859, 16.968], [7.976, 5.572, 20.819], [7.97, 6.959, 22.755], [2.003, 8.27, 22.649], [1.97, 9.749, 20.788], [4.158, 11.329, 16.984], [4.016, 1.36, 18.924], [5.989, 2.739, 18.934], [5.984, 4.179, 17.001], [3.991, 11.066, 20.707], [4.005, 1.37, 22.739], [6.121, 2.881, 22.731], [6.016, 4.221, 20.794], [3.995, 5.573, 16.991], [4.014, 6.941, 18.954], [5.999, 8.333, 18.904], [5.993, 9.817, 17.015], [4.009, 5.529, 20.854], [4.018, 6.954, 22.756], [5.993, 8.367, 22.75], [6.013, 9.768, 20.807], [7.853, 0.028, 24.712], [7.966, 1.387, 26.661], [1.994, 2.735, 26.604], [1.973, 4.201, 24.706], [7.99, 11.166, 28.525], [7.995, 1.325, 30.437], [1.839, 2.846, 30.433], [1.977, 4.201, 28.492], [7.991, 5.583, 24.722], [7.969, 6.943, 26.665], [1.984, 8.221, 26.758], [1.984, 9.795, 24.729], [7.986, 5.558, 28.569], [7.999, 7.024, 30.474], [2.001, 8.41, 30.518], [1.978, 9.754, 28.552], [4.161, 11.201, 24.86], [4.023, 1.382, 26.686], [5.998, 2.775, 26.648], [6.014, 4.203, 24.712], [3.991, 11.063, 28.461], [3.992, 1.366, 30.493], [6.153, 2.832, 30.454], [6.015, 4.209, 28.54], [3.994, 5.56, 24.704], [4.021, 6.939, 26.663], [6.017, 8.336, 26.617], [6.033, 9.769, 24.704], [4.002, 5.529, 28.58], [3.988, 7.016, 30.457], [5.991, 8.377, 30.446], [6.012, 9.767, 28.501]]}, "run_times": ["r²SCAN+rVV10 relaxation of a strained layer in VASP, 2 runs (4 to 32 atoms): 65 to 1,616 s each on 16 vCPUs (AMD EPYC, Intel Xeon).", "r²SCAN and HSE06 levels of a strained layer in VASP, 2 runs (4 to 32 atoms): 246 to 1,153 s each on 16 vCPUs (AMD EPYC, Intel Xeon).", "r²SCAN levels of a strained layer, without and with spin–orbit coupling, in VASP, 2 runs (4 to 32 atoms): 62 to 459 s each on 16 vCPUs (AMD EPYC, Intel Xeon).", "r²SCAN relaxation of the superlattice in VASP (128 atoms): 2,177 s on 60 vCPUs (AMD EPYC)."]}